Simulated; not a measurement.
{"formula": "RbKNp2Cl8", "space_group": "P-1", "property": "band gap", "method": {"name": "HSE06, without phonons or spin–orbit coupling", "program": "dft", "known_error": "We have no test on such magnets, and in our tests on four magnetic dioxides of actinides HSE06 missed the measured gap by 0.3 eV on average."}, "notes": ["Whether the gap is direct is judged in the zone of the magnetic cell, which is twice as large as the crystal's primitive cell and folds its bands.", "Spin–orbit coupling, which is left out, splits a partly filled f shell, and may change this gap markedly.", "The remaining notes are on the crystal's structure and ground state.", "A partly filled 5f shell has several states in r²SCAN, and a calculation can end in one that is up to 0.1 eV per atom above the lowest, with another gap and another ranking of the magnetic orders.", "The ground state's moments on neptunium are the spins alone, without the orbital moments that spin–orbit coupling brings. The real moments on neptunium, and their order, may be quite different, or they may vanish.", "r²SCAN puts the filled 5f levels of neptunium too high and the empty ones too low, so the real gap may be much wider than r²SCAN's, as it was by 1.5 to 2 eV in our tests of three dioxides.", "r²SCAN+rVV10 can choose the wrong magnetic order, or give one to a crystal that really has none."], "caution": "The crystal's structure or ground state is in some doubt; see the notes after the results.", "values": {"band_gap_eV": 3.76, "gap_type": "direct", "least_direct_gap_eV": 3.76, "band_gap_with_spin_orbit_eV": null}, "structure": {"cell": {"a": 5.258, "b": 8.378, "c": 9.094, "alpha": 74.92, "beta": 113.78, "gamma": 97.28}, "sites": [["Rb", "1a", 0, 0, 0], ["K", "1b", 0, 0, 0.5], ["Np", "2i", 0.5799, 0.5039, 0.2581], ["Cl", "2i", 0.4152, 0.1844, 0.3323], ["Cl", "2i", 0.3615, 0.1619, 0.7786], ["Cl", "2i", 0.1737, 0.5557, 0.3807], ["Cl", "2i", 0.2294, 0.626, 0.9325]], "relaxed_in": "r²SCAN+rVV10", "starting_structure": "a calculated one from the Alexandria database"}, "ground_state": {"method": "r²SCAN+rVV10", "program": "dft", "energy_above_hull_meV_per_atom": 75, "band_gap_eV": 1.87, "band_gap_with_spin_orbit_eV": 1.74, "magnetic_order": "antiferromagnetic", "kind_of_order_is_decided_in_this_method": false}, "notes_on_the_results": {"notes": ["HSE06 with spin–orbit coupling isn't set up here for magnets. The change that the coupling makes in r²SCAN+rVV10 would leave a gap of 3.63 eV, but what it does to this partly filled shell there needn't hold in HSE06.", "The remaining notes are on the crystal's structure and ground state.", "The crystal's relaxation moved far from the starting structure.", "The magnetic order is undecided, since the lowest states are too close to rank with confidence.", "The gap depends on the order: in r²SCAN+rVV10 and on the same k-points, another state, with a net moment of 8.0 μB per formula unit, has a gap that is 0.07 eV narrower."]}, "run_times": {"this_property": ["HSE06 single point with band energies, 2 runs (24 atoms, 12 k-points, bands at 7 k-points, spin-polarised): 18 to 21 min each on 32 vCPUs (Intel Xeon).", "PBEsol+U single point, 2 runs (24 atoms, 6 k-points, spin-polarised): 32 s to 6.2 min each on 4 vCPUs (Intel Xeon).", "PBEsol+U search for the lowest filling of the orbitals (24 atoms, 6 k-points, spin-polarised, light settings): 2.6 min on 4 vCPUs (Intel Xeon).", "Together these used 21 vCPU-hours."]}}